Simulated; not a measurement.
{"formula": "BaSeS3", "space_group": "Pnma", "property": "phonon spectrum", "method": {"name": "harmonic phonons by finite displacements in r²SCAN+rVV10", "program": "The DFT code for the forces and phonopy 4.13 for the interpolation, with our own scripts for the force constants and sums", "known_error": "In our tests of r²SCAN on insulators without moments, the highest optical frequency at Γ, without any longitudinal shift, was typically 1.3% from the measured one (91 crystals) and the entropy at 298 K 1.2% (62), with nine in ten within about 6 and 4%, but one soft polar mode was 30% too low."}, "notes": ["The force constants are from frozen waves at 8 distinct wavevectors, on a superlattice that is at least 13 Å across.", "The LO–TO splitting is from Born charges and ε∞ found by perturbation theory with r²SCAN.", "The sums over the modes are given whether or not the crystal survives to each temperature, and leave out anharmonicity and thermal expansion.", "An instability between the calculated wavevectors could be missed, as could a weak one to a uniform strain.", "The Debye temperature is that of a Debye spectrum with the same mean frequency, and can lie far from the usual one, which rests on the sound waves.", "The dispersion's lines are in the reciprocal axes of the conventional cell, and run from Γ up to the wave that doubles the primitive cell. A point with * is interpolated, which is least sure for the lowest branches, and can make a real mode imaginary. At ζ = 0 the longitudinal modes have their shift for that direction.", "Wavevectors q are in the reciprocal axes of the conventional cell.", "The remaining notes are on the crystal's structure and ground state.", "The gap in r²SCAN+rVV10 is typically 20 to 30% too narrow, by our tests."], "values": {"has_imaginary_modes": false, "highest_frequency_cm-1": 389, "optical_frequencies_at_gamma_cm-1": [54, 55, 55, 61, 63, 67, 73, 73, 79, 82, 84, 87, 88, 89, 92, 92, 96, 97, 105, 107, 109, 109, 124, 126, 126, 130, 132, 136, 141, 141, 150, 156, 163, 185, 187, 193, 194, 196, 202, 211, 214, 218, 224, 242, 244, 336, 344, 349, 351, 352, 353, 353, 375, 380, 383, 385, 388], "frequencies_at_zone_boundary_cm-1": {"q = (0, 0, 1/2)": [33, 33, 36, 36, 58, 58, 62, 62, 68, 68, 76, 76, 82, 82, 84, 84, 86, 86, 100, 100, 107, 107, 108, 108, 118, 118, 127, 127, 127, 127, 139, 139, 145, 145, 167, 167, 189, 189, 191, 191, 204, 204, 208, 208, 222, 222, 243, 243, 340, 340, 351, 351, 352, 352, 378, 378, 382, 382, 387, 387], "q = (1/2, 0, 0)": [37, 37, 44, 44, 59, 59, 61, 61, 66, 66, 68, 68, 83, 83, 84, 84, 92, 92, 98, 98, 100, 100, 108, 108, 111, 111, 124, 124, 133, 133, 138, 138, 148, 148, 157, 157, 188, 188, 193, 193, 200, 200, 213, 213, 236, 236, 247, 247, 342, 342, 349, 349, 351, 351, 363, 363, 383, 383, 388, 388], "q = (1/2, 0, 1/2)": [41, 41, 48, 48, 51, 51, 52, 52, 76, 76, 77, 77, 80, 80, 83, 83, 95, 95, 96, 96, 106, 106, 108, 108, 109, 109, 116, 116, 134, 134, 136, 136, 152, 152, 153, 153, 189, 189, 193, 193, 206, 206, 207, 207, 241, 241, 242, 242, 344, 344, 348, 348, 358, 358, 358, 358, 385, 385, 386, 386], "q = (0, 1/2, 0)": [47, 47, 53, 53, 59, 59, 69, 69, 70, 70, 72, 72, 86, 86, 92, 92, 93, 93, 96, 96, 99, 99, 120, 120, 131, 131, 140, 140, 140, 140, 149, 149, 155, 155, 162, 162, 181, 181, 186, 186, 200, 200, 206, 206, 215, 215, 234, 234, 343, 343, 348, 348, 363, 363, 377, 377, 379, 379, 382, 382], "q = (0, 1/2, 1/2)": [47, 47, 51, 51, 58, 58, 61, 61, 67, 67, 75, 75, 87, 87, 89, 89, 96, 96, 97, 97, 108, 108, 123, 123, 123, 123, 138, 138, 144, 144, 149, 149, 153, 153, 161, 161, 183, 183, 184, 184, 200, 200, 207, 207, 215, 215, 235, 235, 343, 343, 351, 351, 357, 357, 378, 378, 378, 378, 383, 383], "q = (1/2, 1/2, 1/2)": [47, 47, 47, 47, 61, 61, 61, 61, 78, 78, 78, 78, 89, 89, 89, 89, 96, 96, 96, 96, 102, 102, 102, 102, 130, 130, 130, 130, 151, 151, 151, 151, 156, 156, 156, 156, 183, 183, 183, 183, 205, 205, 205, 205, 230, 230, 230, 230, 347, 347, 347, 347, 366, 366, 366, 366, 381, 381, 381, 381], "q = (1/2, 1/2, 0)": [51, 51, 51, 51, 65, 65, 65, 65, 73, 73, 73, 73, 87, 87, 87, 87, 94, 94, 94, 94, 105, 105, 105, 105, 133, 133, 133, 133, 148, 148, 148, 148, 156, 156, 156, 156, 185, 185, 185, 185, 204, 204, 204, 204, 229, 229, 229, 229, 348, 348, 348, 348, 365, 365, 365, 365, 381, 381, 381, 381]}, "dispersion_cm-1": {"(ζ, 0, 0)": {"ζ = 0": [0, 0, 0, 54, 55, 55, 61, 63, 67, 73, 73, 79, 82, 84, 88, 89, 92, 92, 92, 96, 102, 105, 107, 109, 110, 124, 126, 126, 130, 132, 136, 141, 141, 150, 156, 163, 185, 187, 193, 194, 196, 202, 211, 214, 218, 241, 244, 256, 336, 344, 349, 351, 352, 353, 353, 375, 383, 385, 386, 388], "ζ = 1/4*": [23, 26, 35, 48, 55, 56, 57, 60, 67, 71, 75, 77, 82, 84, 85, 87, 90, 91, 95, 99, 99, 102, 106, 107, 116, 119, 121, 127, 130, 134, 136, 140, 142, 152, 154, 161, 186, 187, 193, 194, 197, 201, 211, 214, 225, 241, 244, 253, 338, 346, 348, 350, 352, 352, 355, 371, 383, 384, 387, 389], "ζ = 1/2": [37, 37, 44, 44, 59, 59, 61, 61, 66, 66, 68, 68, 83, 83, 84, 84, 92, 92, 98, 98, 100, 100, 108, 108, 111, 111, 124, 124, 133, 133, 138, 138, 148, 148, 157, 157, 188, 188, 193, 193, 200, 200, 213, 213, 236, 236, 247, 247, 342, 342, 349, 349, 351, 351, 363, 363, 383, 383, 388, 388]}, "(0, ζ, 0)": {"ζ = 0": [0, 0, 0, 54, 55, 55, 61, 63, 67, 73, 79, 82, 84, 85, 87, 88, 89, 92, 92, 96, 97, 105, 107, 109, 114, 124, 126, 126, 130, 132, 136, 141, 150, 153, 156, 163, 185, 187, 193, 194, 196, 202, 211, 214, 218, 224, 241, 244, 336, 344, 349, 351, 353, 353, 375, 380, 380, 383, 385, 388], "ζ = 1/4*": [24, 28, 50, 55, 59, 61, 64, 66, 66, 70, 75, 79, 82, 89, 90, 90, 91, 92, 93, 95, 98, 105, 112, 118, 124, 126, 127, 135, 137, 137, 139, 146, 146, 155, 158, 159, 190, 190, 191, 194, 197, 199, 206, 207, 216, 220, 238, 240, 341, 344, 346, 349, 353, 366, 372, 379, 379, 383, 383, 386], "ζ = 1/2": [47, 47, 53, 53, 59, 59, 69, 69, 70, 70, 72, 72, 86, 86, 92, 92, 93, 93, 96, 96, 99, 99, 120, 120, 131, 131, 140, 140, 140, 140, 149, 149, 155, 155, 162, 162, 181, 181, 186, 186, 200, 200, 206, 206, 215, 215, 234, 234, 343, 343, 348, 348, 363, 363, 377, 377, 379, 379, 382, 382]}, "(0, 0, ζ)": {"ζ = 0": [0, 0, 0, 54, 55, 55, 61, 63, 67, 73, 73, 79, 82, 84, 87, 88, 89, 92, 96, 97, 103, 105, 107, 109, 109, 124, 126, 126, 130, 132, 136, 141, 141, 150, 163, 172, 185, 187, 193, 194, 198, 202, 211, 214, 218, 224, 242, 244, 336, 344, 349, 351, 352, 353, 375, 380, 380, 383, 385, 388], "ζ = 1/4*": [17, 18, 30, 46, 50, 60, 62, 62, 72, 72, 76, 80, 80, 82, 83, 86, 87, 88, 94, 104, 105, 106, 107, 108, 112, 122, 127, 127, 129, 130, 137, 141, 142, 148, 164, 171, 186, 188, 193, 193, 200, 204, 209, 212, 219, 224, 242, 244, 337, 343, 349, 351, 352, 352, 376, 379, 381, 383, 386, 388], "ζ = 1/2": [33, 33, 36, 36, 58, 58, 62, 62, 68, 68, 76, 76, 82, 82, 84, 84, 86, 86, 100, 100, 107, 107, 108, 108, 118, 118, 127, 127, 127, 127, 139, 139, 145, 145, 167, 167, 189, 189, 191, 191, 204, 204, 208, 208, 222, 222, 243, 243, 340, 340, 351, 351, 352, 352, 378, 378, 382, 382, 387, 387]}}, "density_of_states": {"bin_width_cm-1": 20, "percent_of_modes": [0, 2, 7, 11, 14, 7, 8, 10, 1, 8, 6, 4, 1, 0, 0, 0, 0, 9, 5, 6]}, "mean_frequency_cm-1": 174, "mean_frequency_by_element_cm-1": {"Ba": 76, "Se": 182, "S": 203}, "debye_temperature_of_the_mean_frequency_K": 333, "widest_gap_cm-1": 80, "branch_groups": [{"branches": 36, "range_cm-1": [0, 172], "kinetic_energy_percent": {"S": 47, "Ba": 33, "Se": 20}}, {"branches": 12, "range_cm-1": [181, 256], "kinetic_energy_percent": {"S": 86, "Se": 13}}, {"branches": 12, "range_cm-1": [336, 389], "kinetic_energy_percent": {"S": 73, "Se": 27}}], "zero_point_energy_meV_per_atom": 32.3, "vibrational_free_energy_meV_per_atom": {"50 K": 31, "100 K": 27, "200 K": 5, "298 K": -26, "600 K": -166, "1000 K": -410}, "vibrational_entropy_J_per_K_mol_atoms": {"50 K": 5.0, "100 K": 13.5, "200 K": 26.5, "298 K": 35.4, "600 K": 52.1, "1000 K": 64.7}, "isochoric_heat_capacity_J_per_K_mol_atoms": {"50 K": 8.7, "100 K": 15.8, "200 K": 21.3, "298 K": 23.1, "600 K": 24.5, "1000 K": 24.8}, "isochoric_specific_heat_at_298_K_J_per_g_K": 0.37, "mean_on_site_force_constant_N_per_m": {"Ba": 55, "Se": 220, "S": 98}, "rms_displacement_along_one_axis_at_298_K_Å": {"Ba": 0.12, "Se": 0.105, "S": 0.123}, "rms_displacement_along_one_axis_at_0_K_Å": {"Ba": 0.043, "Se": 0.043, "S": 0.059}, "rms_displacement_by_axis_at_298_K_Å": {"Ba": {"a": 0.127, "b": 0.119, "c": 0.114}, "Se": {"a": 0.105, "b": 0.1, "c": 0.109}, "S": {"a": 0.135, "b": 0.116, "c": 0.118}}}, "structure": {"cell": {"a": 7.197, "b": 6.701, "c": 10.93}, "sites": [["Ba", "4c", 0.2473, 0.25, 0.0846], ["Se", "4c", 0.0056, 0.25, 0.7453], ["S", "4c", 0.142, 0.25, 0.5646], ["S", "8d", 0.1323, 0.5084, 0.8382]], "relaxed_in": "r²SCAN+rVV10", "starting_structure": "a calculated one from the Alexandria database"}, "ground_state": {"method": "r²SCAN+rVV10", "program": "dft", "energy_above_hull_meV_per_atom": 35, "magnetic_order": "none"}, "notes_on_the_results": {"notes": ["The optical frequencies at Γ are without the shift of the longitudinal modes, which takes none above the highest.", "The zone's boundary is listed only where a wave doubles the cell. The softest mode there has 48% of its kinetic energy on Ba, 28% on S and 23% on Se, and moves the atoms mostly along b."]}, "run_times": {"this_property": ["r²SCAN+rVV10 single point, 79 runs: from 12 s (20 atoms, 64 k-points) to 59 s (40 atoms, 32 k-points) on 16 vCPUs, summing to 39 min.", "r²SCAN DFPT permittivity and Born charges with their ground state (20 atoms, 36 k-points, further k-points of its own for the field's response): 64 s on 16 vCPUs (AMD EPYC).", "phonopy, phonon spectrum and thermal properties from given force constants (20 atoms): 3 s on 4 vCPUs (AMD EPYC).", "phonopy, phonon density of states from given force constants (20 atoms): 1 s on 4 vCPUs (AMD EPYC).", "phonopy, phonon dispersion from given force constants (20 atoms): 2 s on 4 vCPUs (AMD EPYC).", "Together these used 11 vCPU-hours."]}}